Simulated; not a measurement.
{"formula": "V2CrPtN", "space_group": "P4/mmm", "property": "orbital make-up of the electronic states", "method": {"name": "r²SCAN, with Löwdin's projections of the states", "program": "our DFT code", "known_error": "In our tests on 61 crystals, our DFT code and VASP agreed within 0.05 eV on a centre and 1 point on a share nine times in ten, but another choice of orbitals often changes a share by 10 to 60% of itself, and typically moves a centre by 0.1 eV, or by 0.3 for an early metal's d and 0.7 for a metal's p."}, "notes": ["Our DFT code projects the states on free atoms' orbitals, made orthogonal by Löwdin's method, and our own script averages over energy, so counts and shares are approximate.", "A shell's centre is the mean energy of the middle 80% of its filled states, over all its element's atoms, and its marks are the means around their 10% and 90% points. Its count includes its share of the bonds, so a formally empty shell has one too.", "What a shell has below the lowest energy that is counted, as in the 2s bands of N, O and F, is left out, so its count can be short.", "Energies are from the Fermi level, and states are counted down to −12 eV. A shell may have gaps between its marks, so its centre is a mean and needn't be a level. Weight in a distant band can pull a mark far out, and the centre too.", "Densities of states are of both spins, and are converged to about 5%, except beside narrow peaks and in dips. Those at the Fermi level are averaged over about 0.1 eV, so beside a steep edge they take in its tail.", "The rest of the states lies in shells that aren't named, such as most elements' outer s, or in no orbital, as between the atoms. Most metals' empty p shells aren't projected on, so their neighbours' counts and shares take in part of that weight.", "These states are calculated without spin–orbit coupling, which would split Pt 5d.", "The remaining notes are on the crystal's structure and ground state.", "r²SCAN can give a metal moments that are too large, or that the real one lacks, and can choose the wrong order."], "structure": {"cell": {"a": 3.929, "c": 3.957}, "sites": [["V", "2e", 0, 0.5, 0.5], ["Cr", "1a", 0, 0, 0], ["Pt", "1c", 0.5, 0.5, 0], ["N", "1b", 0, 0, 0.5]], "relaxed_in": "r²SCAN", "starting_structure": "a calculated one from the Open Quantum Materials Database"}, "values": {"filled_shells": {"V 3d": {"electrons_per_atom": 3.7, "centre_eV": -2.18, "lower_mark_eV": -5.9, "upper_mark_eV": -0.3}, "Cr 3d": {"electrons_per_atom": 4.9, "centre_eV": -2.31, "lower_mark_eV": -5.6, "upper_mark_eV": -0.7}, "Pt 5d": {"electrons_per_atom": 8.9, "centre_eV": -3.73, "lower_mark_eV": -4.9, "upper_mark_eV": -1.8}, "N 2p": {"electrons_per_atom": 4.2, "centre_eV": -6.11, "lower_mark_eV": -7.5, "upper_mark_eV": -3.6}}, "states_at_the_fermi_level_per_eV_per_atom": 0.69, "mean_states_per_eV_per_atom_in_ranges_from_the_fermi_level": {"−1.5 to 0 eV": 0.94, "−0.3 to 0 eV": 0.71, "0 to 0.3 eV": 0.59, "0 to 1.5 eV": 0.77}, "shares_at_the_fermi_level_percent": {"V 3d": 68, "Cr 3d": 15, "Pt 5d": 8, "N 2p": 2, "the rest": 7}, "states_at_the_fermi_level_per_eV_per_atom_of_its_element": {"V 3d": 1.17, "Cr 3d": 0.51, "Pt 5d": 0.27, "N 2p": 0.077}}, "ground_state": {"method": "r²SCAN", "program": "our DFT code", "energy_above_hull_meV_per_atom": 57, "magnetic_order": "ferrimagnetic"}, "notes_on_the_results": {"notes": ["Within 1.5 eV of the Fermi level the density of states, per eV and atom and averaged over about 0.1 eV, is highest (1.22) at −1.10 eV. It stays above half of that from −2.23 to +0.13 eV, which reaches beyond those 1.5 eV. Within 1.5 eV of the Fermi level it is lowest (0.56) at +0.25 eV."]}, "run_times": {"this_property": ["Our DFT code, r²SCAN single point with density of states (5 atoms, 9×9×9 k-mesh, 17×17×17 k-mesh for the density of states, spin-polarised): 23 s on 16 vCPUs (AMD EPYC)."]}}